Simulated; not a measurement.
{"fragment": "IrF6", "formula": "IrF6", "covered_by": "Zn*, 16 in the cell, or 15.5 a nm²", "face": "Ir(111)", "about": "Part of a network of reactions for the thermal atomic layer deposition of Ir on itself. The slab was cut from the crystal at rev-vdW-DF2's lattice (a = 3.859 Å), and is 11.1 Å thick, with its lowest 67% of atoms held. In rev-vdW-DF2's tests of this slab with Cl, CO and an adatom, a finer k-mesh than the energies' moved an energy of adsorption by up to 0.02 eV (1.0%), a wider cell (where the site was the same) by 0.05 eV (2.3%), and more held layers by 0.06 eV (2.9%), where the percentages are of those energies' mean size.", "method": "Plane-wave PAW DFT in our DFT code. rev-vdW-DF2 made the structures and vibrations, from starts that learned potentials proposed, and r²SCAN+rVV10, optB88-vdW and RPBE are single points on those structures. optB88-vdW is close kin to rev-vdW-DF2, so their agreement shows little. RPBE has no dispersion, so it binds large fragments too weakly, to the slab and to each other. A star marks what is adsorbed. Energies are electronic, with no zero-point energy unless they say so. PET-MAD ran with D3 dispersion. The slab is Ir96, with its lowest 64 atoms held, in a cell of 1.03 nm² by 30 Å, with a dipole correction. Its k-mesh is 2×2 shifted for structures and 3×3 shifted for energies, which are extrapolated from a Gaussian smearing of 0.2 eV. Each energy had a search for lower electronic states. rev-vdW-DF2's also tested for a magnet, and the other methods have spin only where it found one. In a bond or a structure the slab's atoms are marked (s) and the layer's (l), and z is from the slab's highest atom under the layer alone. Atoms count as bonded within 1.22 times the sum of their covalent radii plus 0.1 Å, and hollows of different stacking aren't told apart. Wavenumbers are with the slab held still, so by the reduced mass the stretch of a bond to one of its atoms is too low, by up to about half where that atom is much the lighter. The layer is held still too, so the stretch of a heavy atom's bond to one of its light atoms can be several times too low. The layer serves as the surface. Its atoms stay near their places in the lowest arrangement found in which all touch the slab, and none of the slab's moves by over about 1.8 Å. Each energy is taken against that layer alone. Whatever the equation names is added to the whole layer. Whether such a layer would form, or last at a process's temperature, isn't tested here.", "the_layer_alone_in_rev-vdW-DF2": {"copies_by_their_bonds": {"Zn to 3 Ir": 16}, "contacts_of_bonding_length_between_copies": {"Zn–Zn": 48}}, "known_errors": ["Against 9 binding energies of H, O and small molecules on Ru, Rh and Ir, derived from measurements, the mean absolute error was 0.33 eV (29% of the mean size) in rev-vdW-DF2, 0.49 (43%) in r²SCAN+rVV10, 0.33 (29%) in optB88-vdW and 0.29 (25%) in RPBE. In rev-vdW-DF2, all of them were too strong. RPBE's error is mostly that of NH₃ and two alkanes, which it binds too weakly or not at all. In rev-vdW-DF2, 7 differences between them of over 0.2 eV (0.61 on average) were 25% off, and 100% had the right sign. So rev-vdW-DF2 missed our pass mark (0.2 eV and 25%, with differences under 50% off and 85% right in sign). Trends between faces are barely tested. No measured case had a halogen, a precursor or a large ligand, or was on Mo or a compound.", "In all 26 whole reactions that were checked against tabulated enthalpies (of metal halides, carbonyls and RuO₄), all four methods put the way from the gaseous precursor to the film too far uphill, by a mean 1.6 to 1.9 eV a molecule (47% to 57% of the mean size). Their spread doesn't show this error, and how it's shared among the steps is unknown.", "That check is of clean faces. Among spectators only two values were checked, water's binding among O on Ru and CO's barrier to burning among O on Rh (with 0.44 of a layer, against the measured 0.5), and the mean absolute error was 0.18 eV (20% of the mean size) in rev-vdW-DF2, 0.33 (37%) in r²SCAN+rVV10, 0.18 (21%) in optB88-vdW and 0.27 (30%) in RPBE. These are too few for a pass.", "A lower arrangement may exist. A fragment that is no step's reactant has seldom had such a start.", "Of 161 random states and tops on covered faces, a search twice as long from another seed found one lower by over 0.1 eV for 29 (18%), by 1.12 eV at most, and only a higher one for 25. It found one for 1 of the 2 that had none.", "In 14 random cases with no spin in the narrower cells, VASP's r²SCAN+rVV10 gave the saddles' heights over their two ends within 0.008 eV of this program's on average (1.0% of their mean size), and 0.04 eV at worst."], "search": "The learned potential PET-MAD relaxed 112 starts, and then 96 changes to the lowest. The starts brought the free molecule down onto the layer, and as that could bond its centre to the surface, 72 more were docked. Another learned potential relaxed the lowest again, with more starts. DFT relaxed 5 of the proposed structures.", "reaction": "IrF6(g) → IrF6*", "its_energy_eV": {"covered": {"rev-vdW-DF2": -3.61, "r²SCAN+rVV10": -4.43, "optB88-vdW": -3.86, "RPBE": -2.13, "range": "2.30 eV, 66% of their mean size (0.82 eV without RPBE)", "signs": "agree"}, "clean": {"rev-vdW-DF2": -2.34, "r²SCAN+rVV10": -2.91, "optB88-vdW": -2.52, "RPBE": -1.21}}, "rise_from_the_clean_face_eV": {"rev-vdW-DF2": -1.27, "r²SCAN+rVV10": -1.52, "optB88-vdW": -1.34, "RPBE": -0.92, "range": "0.60 eV, 48% of their mean size (0.25 eV without RPBE)", "signs": "agree"}, "in_rev-vdW-DF2": {"bonded": "Ir to 1 Zn; F to 2 Zn (×3)", "bonded_on_the_clean_face": "F to 1 Ir (×3)", "bonds_to_the_slab_Å": {"Ir1–Zn(l)": [2.49], "F2–Zn(l)": [2.12, 2.13], "F4–Zn(l)": [2.12, 2.13], "F6–Zn(l)": [2.12, 2.13]}, "own_bonds_Å": {"Ir1–F2": 2.21, "Ir1–F3": 1.9, "Ir1–F4": 2.21, "Ir1–F5": 1.9, "Ir1–F6": 2.21, "Ir1–F7": 1.9}, "bader_charge_e": -2.07, "bader_charges_e": {"Ir1": 1.6, "F2": -0.69, "F3": -0.53, "F4": -0.69, "F5": -0.53, "F6": -0.69, "F7": -0.53}, "work_function_eV": {"the_layer_alone": 4.69, "with_it": 6.41}, "wavenumbers_cm-1": "42 43 102 107 114 114 190 192 192 228 229 258 273 279 280 317 317 330 606 607 611", "structure_Å": "Ir1 0.00 0.00 4.51; F2 -1.77 1.02 3.67; F3 -1.46 -0.84 5.38; F4 1.77 1.02 3.67; F5 0.00 1.69 5.38; F6 0.00 -2.04 3.67; F7 1.46 -0.84 5.39; Zn(l) 0.00 0.00 2.02; Zn(l) -1.38 2.48 2.18; Zn(l) -2.84 -0.05 2.18; Zn(l) 1.38 2.49 2.18; Zn(l) 2.84 -0.05 2.18; Zn(l) -1.46 -2.43 2.18; Zn(l) 1.46 -2.43 2.18"}, "notes": ["IrF6* is bound differently on the clean face (F to 1 Ir (×3)), so the two faces' values are of unlike states."], "run_times": ["a search for a fragment's layers with the learned potential PET-MAD (118 atoms): 1,803 s on 16 vCPUs (AMD EPYC).", "anneals by molecular dynamics, and relaxations with a learned potential, and not DFT (112 atoms): 116 s on one shared H100.", "relaxations with a learned potential, and not DFT, 2 runs (112 to 119 atoms): 1 to 20 s each on one shared H100.", "rev-vdW-DF2 relaxation of a slab in our DFT code, 7 runs (112 to 119 atoms): 71 to 476 s each on 16 vCPUs (AMD EPYC, Intel Xeon).", "rev-vdW-DF2 single point on a slab in our DFT code, with a search for lower electronic states, 4 runs (112 to 119 atoms): 49 to 771 s each on 16 vCPUs (AMD EPYC).", "a search for a fragment's poses with the learned potential PET-MAD (119 atoms): 2,150 s on 16 vCPUs (Intel Xeon).", "r²SCAN+rVV10 single point on a slab in our DFT code, with a search for lower electronic states, 2 runs (112 to 119 atoms): 345 to 676 s each on 16 vCPUs (AMD EPYC, Intel Xeon).", "optB88-vdW single point on a slab in our DFT code, with a search for lower electronic states, 2 runs (112 to 119 atoms): 140 to 199 s each on 16 vCPUs (AMD EPYC, Intel Xeon).", "RPBE single point on a slab in our DFT code, with a search for lower electronic states, 2 runs (112 to 119 atoms): 77 to 117 s each on 16 vCPUs (AMD EPYC).", "rev-vdW-DF2 force constants of an adsorbate by finite differences in our DFT code, 2 runs (119 atoms): 413 to 819 s each on 16 vCPUs (AMD EPYC)."]}